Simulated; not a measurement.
{"formula": "HfVO4", "space_group": "P2/c", "property": "lattice thermal conductivity", "of": {"temperature_K": 300}, "method": {"name": "the phonons' Boltzmann equation with three-phonon, four-phonon and isotope scattering but none by spins, and wave-like tunnelling between branches, on forces from r²SCAN+U", "program": "The DFT code, phono3py 4.13 and FourPhonon 1.3, with our own scripts for the force constants", "known_error": "In our test of r²SCAN near 300 K on 44 crystals that are bonded in three dimensions, it lay typically 13% above single crystals' measured values and 50% above polycrystals', and one in ten was off by a factor of 2. None of those was a metal or a magnet, or held hydrogen."}, "notes": ["The crystal is taken as perfectly ordered, and any mixing of its elements on one kind of site, as in a solid solution, would usually lower the conductivity, and greatly if their masses differ widely.", "The conductivity is a mean over directions, for the perfect lattice as it is at 0 K, whether or not that survives to this temperature.", "The force constants were fitted to the forces in 58 randomly displaced supercells, with Born charges found by perturbation theory with PBEsol+U, on the crystal as relaxed in that, with a U of 2.4 eV on V.", "The forces are those of the antiferromagnetic state that was calculated, at 0 K. Heat that the spins carry is left out, and so is their scattering of phonons. That scattering would lower the lattice's part, above all where the spins are disordered. In our test at 300 K, MnF₂, MnO and MnTe, and NiO and Fe₂O₃ with a U, came out at 0.7 to 1.4 times their measured conductivities, but Cr₂O₃ at 3.4 times.", "The strongest bonds set the cubic forces' share, which says little of a loosely held atom.", "The carriers' medians are weighted by the heat that each mode carries, and that of the free path needn't be the product of the other two. These medians follow whichever modes still carry the heat, so more scattering can raise them.", "Branches are counted from the lowest at each wavevector.", "The phonons' mesh has 729 wavevectors, and a listed mode's share of the heat is that of all its equivalent wavevectors together. The modes nearest Γ also stand for the longer waves that the mesh misses, so their shares, and those of the lowest frequencies, depend on the mesh.", "Tunnelling between branches is in the conductivity, and is left out of the shares of the heat and of the medians.", "The grains' walls are taken to scatter every phonon. The values by axis within one grain have the bulk crystal's tunnelling.", "An element's sites are numbered in the order in which the structure lists them.", "The heat capacity and the diffusivity too are the vibrations' alone.", "Wavevectors q are in the reciprocal axes of the conventional cell.", "The values leave out spin–orbit coupling.", "The remaining notes are on the crystal's structure and ground state.", "r²SCAN+U can choose the wrong magnetic order, or give one to a crystal that really has none.", "A U can give moments to a compound with one d electron that really has none, as it does the metal SrVO₃, and VO₂, whose ions really pair."], "values": {"conductivity_W_per_m_K": 8.2, "conductivity_by_axis_W_per_m_K": {"a": 9.2, "b": 5.9, "c": 9.3}, "principal_conductivities_W_per_m_K": [5.9, 8.8, 9.9], "isotopically_pure_conductivity_W_per_m_K": 8.2, "conductivity_in_100_nm_grains_W_per_m_K": 5.3, "conductivity_by_axis_within_one_100_nm_grain_W_per_m_K": {"a": 5.4, "b": 4.4, "c": 6.2}, "frequency_below_which_heat_is_carried_in_100_nm_grains_cm-1": {"50%": 98, "90%": 392}, "percent_of_heat_by_the_lowest_three_branches_in_100_nm_grains": 62, "lattice_thermal_diffusivity_mm2_per_s": 2.8, "isochoric_heat_capacity_MJ_per_m3_K": 2.96, "heat_carriers": {"median_free_path_nm": 38, "median_speed_km_per_s": 3.4, "median_lifetime_ps": 11, "percent_of_heat_capacity_that_carries_half_the_heat": 0.68}, "frequency_below_which_heat_is_carried_cm-1": {"50%": 71, "90%": 294}, "percent_of_heat_by_frequency_cm-1": {"0 to 50": 21, "50 to 100": 46, "100 to 150": 13, "150 to 200": 4, "200 to 250": 3, "250 to 300": 4, "300 to 350": 2, "350 to 400": 2, "400 to 450": 1, "450 to 500": 1, "over 500": 4}, "percent_of_heat_by_branch": {"1": 20, "2": 27, "3": 28, "4": 2, "5": 3, "6": 3, "7 to 36": 17}, "modes_that_carry_the_most_heat": [{"branch": 3, "at": "q = (1/9, 0, 0)", "equivalent_wavevectors": 2, "frequency_cm-1": 58, "speed_km_per_s": 7.3, "lifetime_ps": 63, "percent_of_heat": 7.7}, {"branch": 3, "at": "q = (0, 0, 1/9)", "equivalent_wavevectors": 2, "frequency_cm-1": 54, "speed_km_per_s": 7.1, "lifetime_ps": 42, "percent_of_heat": 4.6}, {"branch": 3, "at": "q = (0, 1/9, 1/9)", "equivalent_wavevectors": 4, "frequency_cm-1": 70, "speed_km_per_s": 6.5, "lifetime_ps": 12, "percent_of_heat": 1.9}, {"branch": 3, "at": "q = (1/9, 0, −1/9)", "equivalent_wavevectors": 2, "frequency_cm-1": 69, "speed_km_per_s": 6.4, "lifetime_ps": 21, "percent_of_heat": 1.8}, {"branch": 2, "at": "q = (1/9, 0, 1/9)", "equivalent_wavevectors": 2, "frequency_cm-1": 48, "speed_km_per_s": 4.0, "lifetime_ps": 62, "percent_of_heat": 1.7}, {"branch": 2, "at": "q = (1/9, 1/9, 1/9)", "equivalent_wavevectors": 4, "frequency_cm-1": 54, "speed_km_per_s": 3.7, "lifetime_ps": 39, "percent_of_heat": 1.7}, {"branch": 3, "at": "q = (1/9, 1/9, 0)", "equivalent_wavevectors": 4, "frequency_cm-1": 70, "speed_km_per_s": 6.2, "lifetime_ps": 12, "percent_of_heat": 1.7}, {"branch": 2, "at": "q = (0, 0, 1/9)", "equivalent_wavevectors": 2, "frequency_cm-1": 26, "speed_km_per_s": 3.5, "lifetime_ps": 64, "percent_of_heat": 1.7}], "heat_capacity_weighted_anharmonic_linewidth_percent_of_frequency": 1.9, "cubic_forces_at_classical_thermal_displacements_percent_of_harmonic": 12, "four_phonon_percent_of_heat_carrying_phonons_scattering": 4, "tunnelling_percent_of_conductivity": 5}, "structure": {"cell": {"a": 4.852, "b": 5.116, "c": 5.002, "beta": 96.78}, "sites": [["Hf", "2e", 0, 0.2389, 0.25], ["V", "2f", 0.5, 0.6985, 0.25], ["O", "4g", 0.2365, 0.0789, 0.5948], ["O", "4g", 0.2527, 0.4359, 0.9822]], "relaxed_in": "r²SCAN+U (U = 1 eV on V)", "starting_structure": "a calculated one from the Alexandria database"}, "ground_state": {"method": "r²SCAN+U", "program": "dft", "energy_above_hull_meV_per_atom": 13, "magnetic_order": "antiferromagnetic"}, "notes_on_the_results": {"notes": ["The direction of the lowest principal value lies along b.", "The conductivity would be 4% higher without four-phonon scattering, and 1% lower in the relaxation-time approximation.", "Our own correction for the longest sound waves, which phono3py's mesh samples poorly, gives 15% of the conductivity.", "Tunnelling isn't calculated again for the mean values without four-phonon scattering, with one isotope of each element and in grains, but is held at 0.43 W/(m K).", "By the fitted force constants, the lowest optical mode at Γ is 116 cm⁻¹, with 96% of its kinetic energy on Hf; and the lowest mode of the waves that double the cell, at q = (1/2, 0, 0), is 81 cm⁻¹, moving the atoms mostly along c, with 78% of its kinetic energy on Hf and 20% on O (11% on O1).", "A separate calculation of its harmonic spectrum, by frozen waves, found no imaginary mode at its own wavevectors."]}, "run_times": {"this_property": ["Drawing of randomly displaced supercells: 3 s on 4 vCPUs (AMD EPYC).", "r²SCAN+U single point, 62 runs (spin-polarised): from 59 s (72 atoms, 12 k-points) to 5.3 min (120 atoms, 8 k-points) on 16 vCPUs (AMD EPYC), summing to 2.3 h.", "PBEsol+U single point, 4 runs (24 atoms, spin-polarised): from 12 s (24 k-points, light settings) to 28 s (40 k-points) on 4 vCPUs (AMD EPYC), summing to 73 s.", "PBEsol+U single point (24 atoms, 168 k-points, spin-polarised): 21 s on 16 vCPUs (AMD EPYC).", "PBEsol+U search for the lowest filling of the orbitals, 2 runs (24 atoms, 12 k-points, spin-polarised, light settings): 8 to 23 s each on 4 vCPUs (AMD EPYC).", "PBEsol+U relaxation (24 atoms, 40 k-points, spin-polarised, 6 steps): 19 s on 16 vCPUs (AMD EPYC).", "PBEsol+U single point with band energies, 2 runs (24 atoms, 168 k-points, spin-polarised): 24 s (bands at 19 k-points) and 41 s (bands at 95 k-points) on 16 vCPUs (AMD EPYC).", "PBEsol+U DFPT permittivity and Born charges with their ground state (24 atoms, 90 k-points, 144-point k-mesh for the field's response in a reduced basis, spin-polarised): 9.6 min on 16 vCPUs (AMD EPYC).", "phono3py and FourPhonon, phonon Boltzmann transport with three-phonon scattering and randomly sampled four-phonon processes, after a fit of force constants to given forces (12 atoms, 729 three-phonon q-points): 7.4 min on 16 vCPUs (AMD EPYC).", "Together these used 42 vCPU-hours."]}}